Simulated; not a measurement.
{"series": "Core levels after a step on α-cristobalite SiO₂(101) with 4.9 single silanols per nm²: SiH₂L₂ binds at O–H and loses L as HL", "what_changes": "the ligand L", "about": "These values are gathered from the members' own records, and the series may have further members that aren't given here. A pair of members is compared in the methods that have both. The methods disagree on it if two put it in opposite orders, each by more than any stated margin, and it's otherwise too close to tell if one is within that margin. Signs are counted likewise. A percentage is null where the mean size is within the margin. Agreement between methods doesn't show that they're right.", "quantities": [{"quantity": "Si 2p3/2 binding energy from the clean face's vacuum level, in eV", "methods_and_checks": ["Plane-wave PAW DFT in VASP 6.6.1, as the difference of total energies with and without a core hole, corrected on a surface for the hole's periodic images. Each functional takes the same structure, which r²SCAN+rVV10 in our DFT code relaxed, mostly from a learned potential's proposal. Each element's binding energies are tied to one measured line, so the functionals' agreement on their size shows little, and it's their changes between members that test them. The runs have a frozen core, and on our test molecules r²SCAN's 2p shifts of Al, Si, P and S were on average 6 to 7% larger than all-electron PySCF's, by up to 0.6 eV, and some metals' were off by as large a share or more. A small shift whose initial- and final-state parts nearly cancel can be off by a larger one. A member with unlike atoms of an element gives the sort that its note names. Unless the quantity names an element, that atom can be of another element from one member to the next, as the one that binds comes first. Outside metals each face has its own zero, its vacuum level, so a change of binding energy between faces includes that of their potentials, and spectra wouldn't show it as it stands. Members can differ in their site and coverage, and their own records have the known errors."], "members": [{"member": "I", "note": "2p3/2 of Si in H2ISi, bonded to 2 H and I, and to O of the surface; its sort is unchecked against measurements", "r²SCAN": 107.84, "HSE06": 107.89, "PBEsol": 107.72}, {"member": "NEt₂", "note": "2p3/2 of Si in C4H12NSi, bonded to 2 H and N, and to O of the surface; its sort is unchecked against measurements", "r²SCAN": 107.43, "HSE06": 107.47, "PBEsol": 107.31}, {"member": "NHtBu", "note": "2p3/2 of Si in C4H12NSi, bonded to 2 H and N, and to O of the surface; its sort is unchecked against measurements", "r²SCAN": 107.4, "HSE06": 107.43, "PBEsol": 107.28}], "agreement": {"margin": 0.1, "all methods": {"on_each_member's_sign": {"agree": 3, "disagree": 0}, "on_each_pair's_order": {"agree": 2, "disagree": 0, "too_close_to_tell": 1}}, "HSE06 against r²SCAN": {"on_each_member's_sign": {"agree": 3, "disagree": 0}, "on_each_pair's_order": {"agree": 2, "disagree": 0, "too_close_to_tell": 1}, "mean_difference": 0.04, "mean_absolute_difference_as_percent_of_the_mean_size": 0.0, "mean_absolute_difference_in_changes_between_members_as_percent_of_their_mean_size": 4.5}, "PBEsol against r²SCAN": {"on_each_member's_sign": {"agree": 3, "disagree": 0}, "on_each_pair's_order": {"agree": 2, "disagree": 0, "too_close_to_tell": 1}, "mean_difference": -0.12, "mean_absolute_difference_as_percent_of_the_mean_size": 0.1, "mean_absolute_difference_in_changes_between_members_as_percent_of_their_mean_size": 0.0}}}, {"quantity": "shift from the substrate's own line, of a surface atom that the species has changed, in eV", "methods_and_checks": ["Plane-wave PAW DFT in VASP 6.6.1, as the difference of total energies with and without a core hole, corrected on a surface for the hole's periodic images. Each functional takes the same structure, which r²SCAN+rVV10 in our DFT code relaxed, mostly from a learned potential's proposal. Each element's binding energies are tied to one measured line, so the functionals' agreement on their size shows little, and it's their changes between members that test them. The runs have a frozen core, and on our test molecules r²SCAN's 2p shifts of Al, Si, P and S were on average 6 to 7% larger than all-electron PySCF's, by up to 0.6 eV, and some metals' were off by as large a share or more. A small shift whose initial- and final-state parts nearly cancel can be off by a larger one. A member with unlike atoms of an element gives the sort that its note names. Unless the quantity names an element, that atom can be of another element from one member to the next, as the one that binds comes first. Outside metals each face has its own zero, its vacuum level, so a change of binding energy between faces includes that of their potentials, and spectra wouldn't show it as it stands. Members can differ in their site and coverage, and their own records have the known errors."], "members": [{"member": "I", "note": "1s of surface O bonded to Si, and to Si of the species; its sort is unchecked against measurements", "r²SCAN": 0.08, "HSE06": 0.05, "PBEsol": 0.1}, {"member": "NEt₂", "note": "1s of surface O bonded to Si, and to Si of the species; its sort is unchecked against measurements", "r²SCAN": -0.02, "HSE06": -0.05, "PBEsol": 0.0}, {"member": "NHtBu", "note": "1s of surface O bonded to Si, and to Si of the species; its sort is unchecked against measurements", "r²SCAN": -0.06, "HSE06": -0.1, "PBEsol": -0.05}], "agreement": {"margin": 0.1, "all methods": {"on_each_member's_sign": {"agree": 0, "disagree": 0, "too_close_to_tell": 3}, "on_each_pair's_order": {"agree": 1, "disagree": 0, "too_close_to_tell": 2}}, "HSE06 against r²SCAN": {"on_each_member's_sign": {"agree": 0, "disagree": 0, "too_close_to_tell": 3}, "on_each_pair's_order": {"agree": 1, "disagree": 0, "too_close_to_tell": 2}, "mean_difference": -0.0333, "mean_absolute_difference_as_percent_of_the_mean_size": null, "mean_absolute_difference_in_changes_between_members_as_percent_of_their_mean_size": null}, "PBEsol against r²SCAN": {"on_each_member's_sign": {"agree": 0, "disagree": 0, "too_close_to_tell": 3}, "on_each_pair's_order": {"agree": 1, "disagree": 0, "too_close_to_tell": 2}, "mean_difference": 0.0167, "mean_absolute_difference_as_percent_of_the_mean_size": null, "mean_absolute_difference_in_changes_between_members_as_percent_of_their_mean_size": null}}}, {"quantity": "N 1s binding energy from the clean face's vacuum level, in eV", "methods_and_checks": ["Plane-wave PAW DFT in VASP 6.6.1, as the difference of total energies with and without a core hole, corrected on a surface for the hole's periodic images. Each functional takes the same structure, which r²SCAN+rVV10 in our DFT code relaxed, mostly from a learned potential's proposal. Each element's binding energies are tied to one measured line, so the functionals' agreement on their size shows little, and it's their changes between members that test them. The runs have a frozen core, and on our test molecules r²SCAN's 2p shifts of Al, Si, P and S were on average 6 to 7% larger than all-electron PySCF's, by up to 0.6 eV, and some metals' were off by as large a share or more. A small shift whose initial- and final-state parts nearly cancel can be off by a larger one. A member with unlike atoms of an element gives the sort that its note names. Unless the quantity names an element, that atom can be of another element from one member to the next, as the one that binds comes first. Outside metals each face has its own zero, its vacuum level, so a change of binding energy between faces includes that of their potentials, and spectra wouldn't show it as it stands. Members can differ in their site and coverage, and their own records have the known errors."], "members": [{"member": "NEt₂", "note": "1s of N in C4H12NSi, bonded to 2 C and Si; its sort is unchecked against measurements", "r²SCAN": 404.42, "HSE06": 404.49, "PBEsol": 404.58}, {"member": "NHtBu", "note": "1s of N in C4H12NSi, bonded to H, C and Si; its sort is unchecked against measurements", "r²SCAN": 404.04, "HSE06": 404.08, "PBEsol": 404.14}], "agreement": {"margin": 0.1, "all methods": {"on_each_member's_sign": {"agree": 2, "disagree": 0}, "on_each_pair's_order": {"agree": 1, "disagree": 0}}, "HSE06 against r²SCAN": {"on_each_member's_sign": {"agree": 2, "disagree": 0}, "on_each_pair's_order": {"agree": 1, "disagree": 0}, "mean_difference": 0.055, "mean_absolute_difference_as_percent_of_the_mean_size": 0.0, "mean_absolute_difference_in_changes_between_members_as_percent_of_their_mean_size": 7.9}, "PBEsol against r²SCAN": {"on_each_member's_sign": {"agree": 2, "disagree": 0}, "on_each_pair's_order": {"agree": 1, "disagree": 0}, "mean_difference": 0.13, "mean_absolute_difference_as_percent_of_the_mean_size": 0.0, "mean_absolute_difference_in_changes_between_members_as_percent_of_their_mean_size": 15.8}}}, {"quantity": "C 1s binding energy from the clean face's vacuum level, in eV", "methods_and_checks": ["Plane-wave PAW DFT in VASP 6.6.1, as the difference of total energies with and without a core hole, corrected on a surface for the hole's periodic images. Each functional takes the same structure, which r²SCAN+rVV10 in our DFT code relaxed, mostly from a learned potential's proposal. Each element's binding energies are tied to one measured line, so the functionals' agreement on their size shows little, and it's their changes between members that test them. The runs have a frozen core, and on our test molecules r²SCAN's 2p shifts of Al, Si, P and S were on average 6 to 7% larger than all-electron PySCF's, by up to 0.6 eV, and some metals' were off by as large a share or more. A small shift whose initial- and final-state parts nearly cancel can be off by a larger one. A member with unlike atoms of an element gives the sort that its note names. Unless the quantity names an element, that atom can be of another element from one member to the next, as the one that binds comes first. Outside metals each face has its own zero, its vacuum level, so a change of binding energy between faces includes that of their potentials, and spectra wouldn't show it as it stands. Members can differ in their site and coverage, and their own records have the known errors."], "members": [{"member": "NEt₂", "note": "1s of C in C4H12NSi, bonded to 2 H, N and C; its sort is unchecked against measurements", "r²SCAN": 291.27, "HSE06": 291.31, "PBEsol": 291.26}, {"member": "NHtBu", "note": "1s of C in C4H12NSi, bonded to N and 3 C; its sort is unchecked against measurements", "r²SCAN": 291.67, "HSE06": 291.75, "PBEsol": 291.75}], "agreement": {"margin": 0.1, "all methods": {"on_each_member's_sign": {"agree": 2, "disagree": 0}, "on_each_pair's_order": {"agree": 1, "disagree": 0}}, "HSE06 against r²SCAN": {"on_each_member's_sign": {"agree": 2, "disagree": 0}, "on_each_pair's_order": {"agree": 1, "disagree": 0}, "mean_difference": 0.06, "mean_absolute_difference_as_percent_of_the_mean_size": 0.0, "mean_absolute_difference_in_changes_between_members_as_percent_of_their_mean_size": 10.0}, "PBEsol against r²SCAN": {"on_each_member's_sign": {"agree": 2, "disagree": 0}, "on_each_pair's_order": {"agree": 1, "disagree": 0}, "mean_difference": 0.035, "mean_absolute_difference_as_percent_of_the_mean_size": 0.0, "mean_absolute_difference_in_changes_between_members_as_percent_of_their_mean_size": 22.5}}}]}